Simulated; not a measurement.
{"formula": "TlSbP2Se6", "space_group": "P2_1", "property": "point defect", "of": {"defect": "interstitial H"}, "method": {"name": "HSE06 supercell at one k-point, with the atoms held where r²SCAN+rVV10 left them after a search in PBEsol, and corrected for its size", "program": "VASP 6.6.1, with our DFT code for the band gap and the permittivities, and pydefect 0.10.1 for the correction", "known_error": "Hydrogen's levels were 0.09 eV from measured ones on average in eight semiconductors."}, "notes": ["Charges from +3 to −1 were calculated, in a supercell of 60 atoms whose images lie 10.5 Å apart. There, at one mean-value k-point, away from Γ, VASP relaxed 20 defect structures with PBEsol, and then, with r²SCAN+rVV10, the best at each charge that the defect held. A relaxation stops, often at its first step in the second functional, once it is predicted to gain under 4 meV more in the first or 8 meV in the second, and that gain is counted. One that runs out of steps may have up to 50 meV left. The size correction (after Kumagai and Oba) uses a static permittivity of 14 to 27 by axis.", "Only its likeliest places were calculated, so a lower one may have been missed. Only the nearest neighbours are listed, so longer bonds may be left out.", "The remaining notes are on the crystal's structure and ground state.", "The gap in r²SCAN+rVV10 is typically 20 to 30% too narrow, by our tests."], "caution": "Some of these results are doubtful; see the notes after them.", "values": {"host_band_gap_eV": 2.07, "stable_charges": null, "transition_levels": [{"charges": "+1/-1", "above_valence_band_eV": null, "below_conduction_band_eV": null}]}, "structure": {"cell": {"a": 6.867, "b": 7.917, "c": 9.946, "beta": 90.57}, "sites": [["Tl", "2a", 0.1873, 0, 0.0028], ["Sb", "2a", 0.3176, 0.7172, 0.4847], ["P", "2a", 0.1943, 0.2945, 0.3213], ["P", "2a", 0.3017, 0.5068, 0.1902], ["Se", "2a", 0.0768, 0.7011, 0.7634], ["Se", "2a", 0.086, 0.7041, 0.2254], ["Se", "2a", 0.1533, 0.4147, 0.5238], ["Se", "2a", 0.3394, 0.4115, 0.9924], ["Se", "2a", 0.4214, 0.0967, 0.3208], ["Se", "2a", 0.4315, 0.0873, 0.6967]], "relaxed_in": "r²SCAN+rVV10", "starting_structure": "a calculated one from the Materials Project"}, "ground_state": {"method": "r²SCAN+rVV10", "program": "our DFT code", "energy_above_hull_meV_per_atom": 0, "magnetic_order": "none"}, "notes_on_the_results": {"notes": ["VASP then ran HSE06 on two of the defect's structures and on the perfect cell, with the atoms held. Those are the states that were stable in r²SCAN or might become so, and the hybrid hasn't tested any other charge. The valence-band top is the perfect cell's highest level, moved by r²SCAN's step from its k-point to the true top, and the gap of 2.1 eV is HSE06's by our DFT code. These values leave out spin–orbit coupling, which narrows the ground state's gap by 0.08 eV.", "As the Fermi level rises through the gap, the defect's charge seems to go from +1 to −1. (+1/−1) isn't settled: at a charge of 0, its electron might trap itself in so polar a crystal, and no distortion that would trap it was calculated. Whatever that state's energy, the charges +1 and −1 cross 1.11 eV above the valence-band top and 0.97 eV below the conduction-band bottom, so the donor level is at least that deep. The charge of −1 may not be stable at all, since the state at a charge of 0 may lie lower.", "Counting from the valence-band top, the study from r²SCAN+rVV10's energies, in the same gap, has (+1/−1) unsettled at 1.00 eV.", "At a charge of +1, it has 1 Se at 1.49 Å. At a charge of −1, it has 1 P at 1.42 Å, and one P atom has moved 1.0 Å towards it."]}, "run_times": {"this_property": ["Our DFT code, r²SCAN single point (20 atoms, 24 k-points): 30 s on 4 vCPUs (AMD EPYC).", "Our DFT code, r²SCAN single point (20 atoms, 72 k-points): 20 s on 16 vCPUs (AMD EPYC).", "Our DFT code, r²SCAN single point with band energies, 3 runs (20 atoms, 24 k-points): from 17 s (bands at 20 k-points) to 26 s (bands at 54 k-points) on 16 vCPUs (AMD EPYC), summing to 62 s.", "Our DFT code, r²SCAN single point with band energies (20 atoms, 36 k-points, bands at 4 k-points): 58 s on 4 vCPUs (Intel Xeon).", "Our DFT code, HSE06 single point with band energies (20 atoms, 24 k-points, bands at 4 k-points): 6.2 min on 32 vCPUs (Intel Xeon).", "Our DFT code, r²SCAN DFPT Γ-point phonons, permittivity and Born charges with their ground state (20 atoms, 36 k-points, further k-points of its own for the field's response): 3.2 min on 16 vCPUs (Intel Xeon).", "pydefect, finite-size charge corrections, 48 runs: 1 to 4 s each on 4 vCPUs, summing to 1.7 min.", "Its runs, timed or not, include those on the perfect crystal, and the semilocal search for the defect's structures."]}}